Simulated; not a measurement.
{"formula": "MnAu6Zn8", "space_group": "R-3", "property": "magnetic moments under pressure", "method": {"name": "r²SCAN, from cells of slightly less and more volume with the shape and atoms relaxed, at 0 K", "program": "dft", "known_error": "In our tests of r²SCAN on three strongly magnetic metals, the net moment's fall with pressure was within 12% of the measured one in two of them, but three times too small in YFe₂, and in 29 crystals whose d ln m/d ln V was 1 or more, another meta-GGA found no magnetic order in half, and typically differed by a factor of two in the rest."}, "notes": ["The values leave out spin–orbit coupling.", "The remaining notes are on the crystal's structure and ground state.", "r²SCAN can give a metal moments that are too large, or that the real one lacks, and can choose the wrong order."], "caution": "The crystal's structure or ground state is in some doubt; see the notes after the results.", "structure": {"cell": {"a": 7.515, "c": 15.956}, "sites": [["Mn", "3a", 0, 0, 0], ["Au", "18f", 0.0011, 0.3398, 0.0559], ["Zn", "6c", 0, 0, 0.3327], ["Zn", "18f", 0.0005, 0.6764, 0.118]], "relaxed_in": "r²SCAN", "starting_structure": "a calculated one from the Alexandria database"}, "values": {"log_moment_slope_with_log_volume": 0.24, "hydrostatic_bulk_modulus_GPa": 107}, "ground_state": {"method": "r²SCAN", "program": "dft", "energy_above_hull_meV_per_atom": 21, "magnetic_order": "antiferromagnetic", "kind_of_order_is_decided_in_this_method": false}, "notes_on_the_results": {"notes": ["With 2% less and more volume (steps of 0.02 in ln V), and the shape and atoms relaxed, in the same magnetic order, the pressure changes by +2.25 and −2.02 GPa, which is a bulk modulus of 107 GPa. Each 1% of volume changes a by 0.37% and c by 0.25%.", "The integral of the spin density's size, which is 0.33 μB per atom, changes by −0.49% when squeezed and by +0.46% when stretched, so d ln m/d ln V is 0.24.", "The remaining notes are on the crystal's structure and ground state.", "The magnetic order is undecided, since the lowest states are too close to rank with confidence."]}, "run_times": {"this_property": ["r²SCAN relaxation in a fixed cell, 5 runs (30 atoms, 196 k-points, spin-polarised): from 77 s (1 step) to 2.9 min (3 steps) on 16 vCPUs (Intel Xeon), summing to 11 min."]}}